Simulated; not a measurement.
{"formula": "Rh3Pt4Zn2", "space_group": "C2/m", "property": "electric field gradients and quadrupole couplings", "method": {"name": "r²SCAN", "program": "dft", "known_error": "These runs use the DFT code's usual PAW data, as the ground state did."}, "notes": ["The gradients are for atoms at rest. Vzz is the tensor's principal value of largest size. A coupling is the size of eQVzz/h, for the isotope's tabulated quadrupole moment Q (Stone, IAEA, INDC(NDS)-0833, 2021). A site's number counts its element's sites in the structure's order.", "Spin–orbit coupling is left out, which can move the gradients at and beside Pt. In our tests it moved some heavy elements' by next to nothing, and Bi's in Bi₂Se₃ by over half.", "The gradients are those of the magnetic state, whose order, uneven filling of the orbitals or slight distortion can give a site a gradient or an asymmetry that the structure's symmetry forbids. Where it makes a site's atoms differ, the largest is given. An NQR line leaves out the hyperfine field of that order, which would split it."], "caution": "Some of these results are doubtful; see the notes after them.", "values": {"sites": {"Rh1": {"Vzz_1e21_V_per_m2": -1.35, "asymmetry": 0.43}, "Rh2": {"Vzz_1e21_V_per_m2": -4.84, "asymmetry": 0.71}, "Pt1": {"Vzz_1e21_V_per_m2": 3.94, "asymmetry": 0.56, "Vzz_axis": "at 30° to its shortest bond (to Rh)"}, "Pt2": {"Vzz_1e21_V_per_m2": 5.18, "asymmetry": 0.24, "Vzz_axis": "at 33° to its shortest bond (to Rh)"}, "Zn": {"Vzz_1e21_V_per_m2": -0.49, "asymmetry": 0.08, "isotope": "67Zn", "quadrupole_coupling_size_MHz": 1.45, "highest_NQR_line_MHz": 0.435}}}, "structure": {"cell": {"a": 8.579, "b": 3.864, "c": 8.19, "beta": 108.04}, "sites": [["Rh", "2a", 0, 0, 0], ["Rh", "4i", 0.3353, 0, 0.451], ["Pt", "4i", 0.0003, 0, 0.3306], ["Pt", "4i", 0.3336, 0, 0.1105], ["Zn", "4i", 0.3318, 0, 0.7769]], "relaxed_in": "r²SCAN", "starting_structure": "a calculated one from the Alexandria database"}, "ground_state": {"method": "r²SCAN", "program": "dft", "energy_above_hull_meV_per_atom": 50, "magnetic_order": "ferromagnetic", "kind_of_order_is_decided_in_this_method": false}, "notes_on_the_results": {"notes": ["By Löwdin's projections in the DFT code, Pt1's d orbitals hold 9.01 electrons, and dxy + dx²−y² − (dxz + dyz)/2 − dz² is −0.03, with z along the axis of Vzz; Pt2's d orbitals hold 9.03 electrons, and dxy + dx²−y² − (dxz + dyz)/2 − dz² is −0.07, with z along the axis of Vzz. These counts move charge from anions to cations, so they compare only between sites with like neighbours, and to about 0.03 electron. A positive imbalance makes Vzz more positive, but uneven p orbitals, which aren't counted, often outweigh it.", "The gradient at Pt1 and Pt2 is what is left of large parts that cancel.", "At Rh1, Rh2 and Zn, a coarser mesh of k-points may change the gradient by up to a quarter, or by 0.04 × 10²¹ V/m² where it is small.", "We haven't compared a gradient at Pt1 and Pt2 with measurement, so the known error doesn't cover it.", "The remaining notes are on the crystal's structure and ground state.", "The magnetic order is undecided, since the lowest states are too close to rank with confidence. DFT often gives a metal weak moments that the real one lacks, so this one's may not be real.", "We don't give the band gap with spin–orbit coupling, which is in doubt."]}, "run_times": {"this_property": ["r²SCAN single point with electric field gradients (9 atoms, 3,456 k-points, spin-polarised): 6.2 min on 16 vCPUs (Intel Xeon).", "r²SCAN single point with electric field gradients on a coarser k-mesh as a check (9 atoms, 1,512 k-points, spin-polarised): 1.8 min on 16 vCPUs (Intel Xeon).", "r²SCAN single point (9 atoms, 675 k-points, spin-polarised): 74 s on 16 vCPUs (AMD EPYC).", "Together these used 2.5 vCPU-hours."]}}